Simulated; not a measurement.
{"material": "amorphous Zn₄₈Hf₂₆Sn₁₆Ga₁₀ oxide", "family": "amorphous oxide semiconductors", "design": {"base": "Zn", "second": "Sn", "second_percent": 16, "third": "Ga", "third_percent": 10, "fourth": "Hf", "fourth_percent": 26}, "nominal_atomic_percent": {"Ga": 4.05, "Hf": 10.53, "O": 59.51, "Sn": 6.48, "Zn": 19.43}, "method": "The learned potential PET-MAD-S 1.6 cooled 6 melts of about 100 atoms (starting temperature 3600 to 4400 K) at 78 to 98 K/ps, with its pressure corrected to DFT's, to 45% of their starting temperature, and then to 300 K in a few ps. r²SCAN+rVV10 then relaxed each glass's atoms and volume at 0 K. Springs kept the hot anions from pairing. So fast a quench leaves more disorder than a real glass has, and the composition may really crystallise or unmix. VASP then calculated the cells in r²SCAN+rVV10 at one k-point, without spin. A cell counts as relaxed if no force is over 0.15 eV/Å. A learned potential proposes how the ions follow a strain or a field, and directions in which it slides are pinned. That can leave one cell's modulus a fifth too high. The moduli are Voigt's averages, an upper bound. Neighbours are counted within 1.32 times the cation's usual distance to its three nearest anions, and their means are over the cations. The mean bond length averages each kind of bond's median. The formation energy is from the elements' crystals and molecules, whose runs had their own cutoff and k-meshes, with no correction. The electrons' responses are plain r²SCAN's. ε∞ is from our DFT code, by perturbation theory on a 3×3×3 mesh, with the cells as VASP had relaxed them. The ions' part of κ is VASP's, with Born charges from a finite field at one k-point. The spectrum is VASP's, of independent electrons on a 3×3×3 mesh, with the empty bands raised by HSE06's shift. Tauc's line is fitted where α is 30,000 to 200,000 per cm, and no gap is given where it ends well below the cells' lowest transitions. The index is at 633 nm, from our DFT code's ε∞, with that spectrum's dispersion.", "check_against_measurements": {"summary": "Against measurements on dense films and bulk glasses of oxides and oxynitrides, this method's mean error, and its root-mean-square error in a change, were: density 1% low and 5% (45 cases); Young's modulus 18% low and 21% (29 cases); index 1% high and 3% (34 cases); dielectric constant κ 3% low and 37% (76 cases); Tauc gap 13% low and 23% (31 cases, and 1 with no value). Over amorphous materials of all sorts, they were 1% high and 2% for 50 bond lengths, and 1% high and 13% for 53 coordination numbers. No formation energy or thermal conductivity was compared. Those cases had ε∞ from VASP's finite field at one k-point, so the index and κ with our DFT code's ε∞ haven't been compared with measurements.", "properties": {"density": {"bar": "met", "least_change_taken_as_resolved": "12%"}, "Young's modulus": {"bar": "missed, with an error in a change of 21% (23% among films), against a bar of 11% and 64% for predicting no change", "least_change_taken_as_resolved": "26%"}, "refractive index": {"bar": "missed, with an error in a change of 4.1% among films, against a bar of 3.5% and 19% for predicting no change", "least_change_taken_as_resolved": "7%"}, "dielectric constant κ": {"bar": "missed, with an error in a change of 37% (45% among films), against a bar of 15% and 90% for predicting no change", "least_change_taken_as_resolved": "57%"}, "mean bond length": {"bar": "missed, with an error in a change of 2.7% among films, against a bar of 2% and 22% for predicting no change", "least_change_taken_as_resolved": "4%"}, "mean coordination number": {"bar": "missed, with an error in a change of 13% (15% among films), against a bar of 10% and 69% for predicting no change", "least_change_taken_as_resolved": "17%"}}}, "density_g_per_cm3": {"mean": 6.964, "standard_error": 0.049, "cells": 6}, "youngs_modulus_gpa": {"mean": 114.693, "standard_error": 2.271, "cells": 6}, "refractive_index": {"mean": 2.051, "standard_error": 0.008, "cells": 4}, "static_dielectric_constant": {"mean": 15.534, "standard_error": 0.405, "cells": 4}, "mean_coordination": {"mean": 5.079, "standard_error": 0.04, "cells": 6}, "mean_bond_length_angstrom": {"mean": 2.032, "standard_error": 0.003, "cells": 6}, "formation_energy_ev_per_atom": {"mean": -2.315, "standard_error": 0.012, "cells": 6}, "reuss_lower_bound_on_youngs_modulus_gpa": 105.268, "neighbours": {"Ga": {"O": {"number": 4.5, "median_distance_angstrom": 1.889}}, "Hf": {"O": {"number": 6.079, "median_distance_angstrom": 2.094}}, "O": {"Ga": {"number": 0.303, "median_distance_angstrom": 1.889}, "Hf": {"number": 1.076, "median_distance_angstrom": 2.094}, "Sn": {"number": 0.626, "median_distance_angstrom": 2.062}, "Zn": {"number": 1.447, "median_distance_angstrom": 2.003}}, "Sn": {"O": {"number": 5.718, "median_distance_angstrom": 2.062}}, "Zn": {"O": {"number": 4.44, "median_distance_angstrom": 2.003}}}, "notes_on_the_results": {"remarks": ["HSE06's highest filled and lowest empty levels at Γ, which may be a defect's, lie 3.54, 3.50, 3.46, 3.43 eV apart in the cells. It puts the six levels on each side of the gap 1.22 eV further apart, on average, than r²SCAN does.", "No Tauc gap is given, since the fitted line ends below the cells' lowest transitions.", "The cells' own indices are 2.038, 2.069, 2.036, 2.062, and those cells' mean density is 6.961 g/cm³."]}, "run_times": ["r²SCAN response to a field in our DFT code, 4 runs (99 to 101 atoms): 32 to 38 s each on one H100."]}